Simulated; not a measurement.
{"material": "amorphous SiO₂/largely crystalline HfO₂ with an oxide layer of 75% Bi and 25% La", "family": "dipole layers between amorphous silica and largely crystalline hafnia", "design": {"dopant": "La", "codopant": "Bi", "share": 75}, "added_cations_1e14_per_cm2": {"Bi": 5.44, "La": 1.81}, "method": "Learned potentials made this structure. NEP89 quenched the two films, and PET-MAD relaxed them, and then, with every mass set to 25 u, melted the middle of the stack at 5000 K, held it at 3200 K for 4.5 ps, cooled it to 1400 K in 9 ps and then to 100 K, and relaxed it. r²SCAN at 500 eV (PAW, Γ point, dipole correction) then relaxed it for up to 12 steps, towards 0.12 eV/Å. Atoms tagged 0 stayed where the potentials put them, and those tagged 2 moved as one body. The undoped stacks' and crystalline oxides' values were calculated beforehand in the DFT code, with the same PAW files. A threshold shift is the vacuum step of a blank, which is the same stack with a layer of HfO₂, less this stack's.", "check_against_measurements": "This method missed its check: for six elements, differences between mean shifts were 0.32 V off, where 0.25 was allowed and predicting no change gives 0.44. That supports a large change's direction, and not its size. The other quantities are unchecked. No measured shift was compared for Bi.", "limits": "There is no silicon channel, gate metal or fixed charge, and the layer was put at the interface by hand. The potentials have no explicit long-range electrostatics. PET-MAD's energies favour large dipoles more than r²SCAN's do, so it probably exaggerates differences between layers. The slab's free faces can set its gap. The melt's height is fixed by an assumed volume for each oxide, which the added thickness mostly repeats.", "note": "This is one small glass. Its step scatters from glass to glass by 0.6 to 1.2 V, depending on the layer, so only the mean of many is a prediction. A state's shares are as the DFT code divides it among the atoms, and another division would give other shares.", "zero_of_the_shifts": "The blank only adds HfO₂ to HfO₂, which should shift nothing, yet its vacuum step lies 0.26 ± 0.05 V from that of the stack with no layer, for an unknown cause. So the zero of these shifts is unsure by about that much, and those from the blank were mostly more negative than the measured ones.", "threshold_shift_of_all_cells_V": {"mean": -0.705, "standard_error": 0.06, "cells": 126, "mean_from_the_stack_with_no_layer": -0.448}, "r2SCAN": {"vacuum_step_hafnia_less_silica_eV": -1.399, "slab_gap_eV": 3.379, "highest_filled_state_shares": {"Si": 0.02, "O": 0.82, "Hf": 0.02, "Bi": 0.13, "La": 0.01}, "lowest_empty_state_shares": {"Si": 0.02, "O": 0.45, "Hf": 0.01, "Bi": 0.48, "La": 0.04}, "threshold_shift_V": -0.683, "largest_force_left_eV_per_angstrom": 0.099, "dopants": {"Bi": {"effective_coordination_number": 3.7, "oxygen_bond_angstrom": 2.182, "share_of_its_oxygens_on_Si": 0.52, "share_of_its_oxygens_on_Hf": 0.48}, "La": {"effective_coordination_number": 5.57, "oxygen_bond_angstrom": 2.484, "share_of_its_oxygens_on_Si": 0.25, "share_of_its_oxygens_on_Hf": 0.75}}, "Si_O_Si_bridges": 41, "oxygens_on_one_Si": 14, "O_O_bonds": 0}, "structure_from_the_learned_potentials": {"cell_angstrom": [10.5, 10.5, 30.0], "elements": "Si Si Si O O Si O Si O O O O O Si O Si O Si O O O Si O O Si O O O O O Si Si Si O Si Si O Si O O O O Si O Si O O O O O Si Si O O O Si Si O O O Si O O Si O O O O O O O O Hf O O O Hf O O O O O O O O O O O Hf Hf O O O O Hf O Hf Hf Hf Hf Hf O O O O Hf O Hf O Hf Hf O O O O Hf O O Hf O Hf Hf Hf O O Hf Hf O Hf Hf O O O O Hf O O O O O O O O O O Bi Bi O O O La Bi O Bi O O Bi O Bi O La O O O", "tags": "10000010011110101010001000001111110011000001101000111111111011110110100012221221221222211111122111212121121212221121112221122111221221211122122111111111111111111111", "positions_angstrom": [[3.018, 6.476, 13.95], [4.351, 6.326, 8.994], [2.448, 8.462, 8.145], [2.838, 4.144, 6.305], [7.627, 9.33, 5.447], [5.653, 1.527, 7.894], [4.851, 0.988, 9.2], [7.677, 0.293, 6.142], [6.146, 0.677, 6.575], [8.535, 0.881, 14.788], [4.296, 6.111, 14.848], [2.297, 4.092, 10.49], [2.319, 1.982, 8.716], [7.079, 5.138, 6.247], [7.366, 9.48, 10.581], [1.261, 4.443, 6.555], [3.465, 4.251, 17.023], [0.442, 7.311, 6.496], [4.007, 6.498, 10.584], [1.574, 8.473, 6.762], [0.241, 3.421, 5.754], [9.214, 2.897, 6.07], [6.039, 7.59, 12.18], [8.537, 1.519, 5.411], [8.112, 7.9, 6.077], [5.745, 7.101, 8.836], [7.882, 7.853, 7.698], [10.353, 6.924, 7.946], [8.995, 4.368, 10.907], [9.562, 10.014, 11.998], [0.047, 7.644, 9.405], [8.925, 9.996, 10.535], [8.965, 5.937, 11.183], [10.353, 6.66, 10.689], [7.291, 6.694, 8.687], [4.309, 4.074, 6.983], [8.646, 6.192, 12.726], [6.285, 9.196, 11.698], [3.362, 9.729, 8.493], [4.557, 2.524, 7.296], [8.149, 4.062, 5.686], [8.451, 0.153, 7.559], [8.473, 1.536, 8.428], [9.63, 8.951, 9.541], [3.237, 0.698, 9.288], [7.405, 5.312, 7.839], [1.542, 8.242, 9.48], [3.285, 7.091, 8.059], [7.002, 2.208, 8.498], [9.685, 7.836, 5.643], [4.454, 7.639, 11.617], [9.903, 3.144, 11.484], [7.882, 6.58, 10.163], [1.797, 7.131, 14.811], [8.952, 2.2, 12.339], [8.477, 6.385, 14.359], [2.151, 3.983, 12.133], [8.872, 0.977, 9.882], [0.583, 3.692, 12.473], [4.376, 4.826, 8.418], [1.612, 7.124, 21.074], [3.475, 7.7, 12.894], [0.21, 2.651, 10.144], [1.464, 3.275, 9.328], [0.984, 4.418, 8.174], [3.15, 2.875, 12.706], [9.716, 5.687, 15.091], [9.368, 2.627, 7.668], [8.387, 8.009, 14.496], [7.318, 6.586, 5.513], [1.026, 5.926, 5.917], [5.529, 4.662, 6.058], [1.593, 10.189, 20.529], [3.806, 6.416, 22.767], [6.294, 1.169, 24.526], [3.806, 9.915, 22.768], [5.901, 2.82, 20.31], [6.336, 6.416, 22.569], [1.089, 6.412, 22.59], [7.302, 4.306, 20.135], [6.293, 4.667, 24.523], [3.494, 1.162, 24.587], [7.452, 1.385, 20.011], [8.733, 8.164, 24.589], [1.048, 4.662, 24.546], [6.293, 8.172, 24.519], [9.063, 2.909, 22.774], [2.311, 1.384, 19.789], [6.299, 9.993, 20.313], [9.538, 7.901, 19.021], [8.04, 6.618, 19.515], [10.254, 4.564, 20.925], [9.114, 0.708, 17.297], [6.335, 9.923, 22.565], [2.345, 6.413, 24.17], [10.253, 6.016, 18.297], [6.206, 6.206, 20.325], [0.94, 2.982, 20.445], [10.181, 1.16, 23.069], [9.199, 0.734, 19.298], [7.586, 9.914, 24.154], [4.229, 9.206, 15.648], [1.09, 9.914, 22.588], [6.8, 9.404, 16.157], [8.215, 3.891, 17.408], [2.345, 2.911, 24.169], [0.105, 7.79, 20.863], [10.178, 4.66, 23.072], [5.567, 8.116, 20.816], [7.586, 6.413, 24.156], [2.345, 9.913, 24.17], [9.062, 9.912, 22.772], [2.306, 7.025, 17.553], [2.159, 3.86, 19.169], [6.338, 2.912, 22.566], [5.26, 0.166, 16.693], [2.304, 5.97, 20.301], [5.07, 1.061, 20.983], [7.586, 2.91, 24.155], [3.493, 8.163, 24.586], [4.924, 4.665, 23.05], [3.254, 5.597, 18.57], [2.894, 2.428, 17.882], [1.09, 2.907, 22.587], [3.809, 2.914, 22.77], [8.995, 4.626, 19.142], [8.784, 9.557, 15.781], [9.636, 8.39, 17.146], [4.923, 8.167, 23.048], [4.926, 1.165, 23.049], [3.294, 0.598, 17.14], [1.049, 8.164, 24.546], [8.732, 4.66, 24.587], [0.167, 9.558, 14.953], [10.179, 8.163, 23.072], [4.966, 4.631, 20.956], [8.253, 9.418, 19.707], [10.485, 1.056, 20.972], [1.05, 1.165, 24.546], [8.736, 1.16, 24.588], [9.937, 2.729, 19.11], [9.063, 6.412, 22.777], [3.492, 4.664, 24.584], [2.051, 0.082, 13.585], [2.542, 8.441, 20.936], [3.648, 0.863, 12.589], [5.81, 7.853, 14.782], [1.161, 2.422, 16.875], [4.73, 9.177, 11.08], [0.388, 9.749, 19.061], [2.034, 9.226, 16.374], [0.89, 5.662, 16.373], [6.452, 10.122, 12.995], [0.697, 9.083, 13.0], [5.802, 1.918, 15.8], [4.98, 2.759, 18.558], [7.238, 1.645, 13.453], [2.49, 5.349, 12.929], [9.637, 2.493, 16.233], [5.548, 10.131, 18.557], [5.864, 4.147, 16.581], [2.675, 0.52, 10.78], [7.068, 5.818, 14.971], [5.207, 5.983, 18.577]]}, "structure_after_r2SCAN": {"cell_angstrom": [10.5, 10.5, 30.0], "elements": "Si Si Si O O Si O Si O O O O O Si O Si O Si O O O Si O O Si O O O O O Si Si Si O Si Si O Si O O O O Si O Si O O O O O Si Si O O O Si Si O O O Si O O Si O O O O O O O O Hf O O O Hf O O O O O O O O O O O Hf Hf O O O O Hf O Hf Hf Hf Hf Hf O O O O Hf O Hf O Hf Hf O O O O Hf O O Hf O Hf Hf Hf O O Hf Hf O Hf Hf O O O O Hf O O O O O O O O O O Bi Bi O O O La Bi O Bi O O Bi O Bi O La O O O", "tags": "10000010011110101010001000001111110011000001101000111111111011110110100012221221221222211111122111212121121212221121112221122111221221211122122111111111111111111111", "positions_angstrom": [[3.077, 6.446, 13.924], [4.351, 6.326, 8.994], [2.448, 8.462, 8.145], [2.838, 4.144, 6.305], [7.627, 9.33, 5.447], [5.653, 1.527, 7.894], [4.848, 0.994, 9.202], [7.677, 0.293, 6.142], [6.146, 0.677, 6.575], [8.558, 0.888, 14.691], [4.362, 6.07, 14.806], [2.333, 4.038, 10.494], [2.316, 1.974, 8.692], [7.079, 5.138, 6.247], [7.387, 9.482, 10.569], [1.261, 4.443, 6.555], [3.49, 4.298, 16.93], [0.442, 7.311, 6.496], [4.009, 6.486, 10.578], [1.574, 8.473, 6.762], [0.241, 3.421, 5.754], [9.214, 2.897, 6.07], [6.074, 7.555, 12.139], [8.537, 1.519, 5.411], [8.112, 7.9, 6.077], [5.745, 7.101, 8.836], [7.882, 7.853, 7.698], [10.353, 6.924, 7.946], [8.988, 4.37, 10.824], [9.599, 10.013, 11.978], [0.055, 7.646, 9.4], [8.946, 9.998, 10.523], [8.98, 5.928, 11.151], [10.369, 6.658, 10.678], [7.291, 6.694, 8.687], [4.309, 4.074, 6.983], [8.679, 6.154, 12.699], [6.311, 9.168, 11.68], [3.362, 9.729, 8.493], [4.557, 2.524, 7.296], [8.149, 4.062, 5.686], [8.451, 0.153, 7.559], [8.473, 1.536, 8.428], [9.643, 8.955, 9.521], [3.233, 0.698, 9.275], [7.405, 5.312, 7.839], [1.55, 8.239, 9.479], [3.285, 7.091, 8.059], [7.002, 2.208, 8.498], [9.685, 7.836, 5.643], [4.487, 7.62, 11.601], [9.89, 3.165, 11.453], [7.894, 6.602, 10.154], [1.853, 7.105, 14.772], [8.934, 2.238, 12.313], [8.526, 6.377, 14.323], [2.136, 3.958, 12.135], [8.882, 0.979, 9.874], [0.545, 3.774, 12.439], [4.376, 4.826, 8.418], [1.633, 7.155, 20.964], [3.526, 7.68, 12.886], [0.222, 2.645, 10.141], [1.474, 3.263, 9.323], [0.984, 4.418, 8.174], [3.031, 2.797, 12.778], [9.776, 5.712, 15.064], [9.368, 2.627, 7.668], [8.402, 7.999, 14.446], [7.318, 6.586, 5.513], [1.026, 5.926, 5.917], [5.529, 4.662, 6.058], [1.615, 10.232, 20.415], [3.848, 6.459, 22.658], [6.336, 1.213, 24.417], [3.848, 9.958, 22.659], [5.931, 2.857, 20.183], [6.378, 6.459, 22.46], [1.131, 6.455, 22.481], [7.337, 4.354, 20.062], [6.335, 4.71, 24.414], [3.536, 1.205, 24.478], [7.475, 1.429, 19.874], [8.775, 8.207, 24.48], [1.09, 4.706, 24.437], [6.336, 8.215, 24.41], [9.105, 2.952, 22.665], [2.32, 1.406, 19.626], [6.327, 10.034, 20.196], [9.557, 7.939, 18.921], [8.067, 6.652, 19.408], [10.293, 4.605, 20.814], [9.186, 0.754, 17.185], [6.377, 9.966, 22.456], [2.387, 6.456, 24.06], [10.287, 6.044, 18.204], [6.242, 6.246, 20.219], [0.964, 3.027, 20.336], [10.223, 1.204, 22.96], [9.228, 0.779, 19.183], [7.628, 9.957, 24.045], [4.283, 9.197, 15.586], [1.132, 9.957, 22.479], [6.834, 9.439, 16.086], [8.224, 3.906, 17.322], [2.387, 2.954, 24.06], [0.122, 7.805, 20.758], [10.22, 4.704, 22.963], [5.602, 8.159, 20.717], [7.628, 6.457, 24.047], [2.387, 9.956, 24.061], [9.105, 9.955, 22.663], [2.346, 7.038, 17.494], [2.225, 3.886, 19.098], [6.38, 2.955, 22.457], [5.276, 0.193, 16.588], [2.348, 6.003, 20.218], [5.102, 1.112, 20.872], [7.628, 2.953, 24.046], [3.535, 8.206, 24.476], [4.966, 4.708, 22.941], [3.31, 5.624, 18.502], [2.903, 2.472, 17.764], [1.132, 2.95, 22.478], [3.851, 2.957, 22.661], [9.009, 4.665, 19.045], [8.812, 9.588, 15.696], [9.663, 8.438, 17.063], [4.966, 8.21, 22.939], [4.968, 1.208, 22.94], [3.308, 0.667, 16.964], [1.091, 8.208, 24.437], [8.774, 4.703, 24.478], [0.178, 9.526, 14.853], [10.221, 8.206, 22.962], [4.985, 4.672, 20.832], [8.273, 9.464, 19.592], [10.517, 1.094, 20.861], [1.092, 1.208, 24.437], [8.778, 1.203, 24.479], [9.964, 2.771, 19.01], [9.105, 6.456, 22.668], [3.534, 4.708, 24.475], [2.14, -0.083, 13.562], [2.549, 8.481, 20.829], [3.659, 0.829, 12.563], [5.866, 7.851, 14.75], [1.159, 2.57, 16.773], [4.752, 9.158, 11.06], [0.406, 9.775, 18.968], [2.059, 9.23, 16.269], [0.967, 5.632, 16.328], [6.464, 10.073, 12.992], [0.715, 9.004, 12.931], [5.863, 1.915, 15.63], [5.024, 2.781, 18.421], [7.21, 1.631, 13.404], [2.555, 5.319, 12.903], [9.635, 2.564, 16.112], [5.543, 10.155, 18.457], [5.868, 4.183, 16.424], [2.666, 0.513, 10.764], [7.126, 5.784, 14.929], [5.253, 6.041, 18.471]]}, "run_times": ["melt and quench of 2 cells with the learned potential PET-MAD, 64 runs (164 atoms): 2,636 to 8,797 s each on 4 vCPUs (AMD EPYC, Intel Xeon).", "r²SCAN relaxation, 127 runs (164 atoms): 116 to 1,249 s each on 16 vCPUs (AMD EPYC, Intel Xeon).", "HSE06 single point, 4 runs (164 atoms): 659 to 1,110 s each on 16 vCPUs (Intel Xeon)."]}